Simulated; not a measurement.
{"material": "amorphous Al₃₀Mg₂₈Si₂₇Zr₁₅ oxynitride with 50% N", "nominal_atomic_percent": {"Al": 13.3, "Mg": 12.41, "N": 27.84, "O": 27.84, "Si": 11.97, "Zr": 6.65}, "how_its_cells_were_made": "The learned potential PET-MAD-S 1.6 cooled 6 melts of about 98 atoms (starting temperature 3500 to 4100 K) at 78 to 91 K/ps, with its pressure corrected to DFT's, to 45% of their starting temperature, and then to 300 K in a few ps. VASP, in r²SCAN+rVV10 without spin, then relaxed each glass's atoms and volume at 0 K. Springs kept the hot anions from pairing. So fast a quench leaves more disorder than a real glass has, and the composition may really crystallise or unmix.", "cell": "Number 4 of 6. One cell's values scatter about the glass's.", "atoms_in_the_cell": {"Al": 13, "Mg": 12, "N": 27, "O": 27, "Si": 11, "Zr": 7}, "structure": {"method": "A learned potential's quench, last relaxed in r²SCAN+rVV10 by our DFT code.", "cubic_cell_side_angstrom": 10.404, "positions_angstrom": {"Al": [[2.66, 1.43, 1.95], [1.15, 8.16, 4.43], [9.57, 0.37, 8.27], [6.31, 4.3, 8.79], [6.7, 7.38, 7.85], [8.11, 8.25, 10.35], [0.01, 7.6, 7.48], [1.51, 2.28, 9.83], [1.27, 10.19, 6.84], [3.16, 0.22, 5.17], [2.38, 3.07, 4.9], [6.42, 9.23, 2.15], [3.8, 8.68, 3.05]], "Mg": [[8.65, 7.54, 5.13], [9.49, 5.27, 9.93], [1.04, 3.74, 2.58], [4.05, 4.13, 1.07], [9.16, 1.68, 1.09], [5.2, 2.63, 3.96], [9.12, 6.45, 1.95], [1.51, 7.05, 1.81], [0.08, 3.19, 7.31], [3.81, 9.94, 0.19], [2.28, 4.65, 7.78], [4.94, 7.04, 0.22]], "N": [[8.57, 9.97, 9.83], [7.14, 2.21, 0.71], [2.59, 7.32, 3.53], [5.16, 7.94, 2.09], [4.68, 5.89, 4.92], [8.57, 6.99, 7.33], [5.47, 8.51, 7.1], [0.33, 9.31, 8.16], [3.13, 10.23, 7.03], [8.77, 4.09, 6.3], [1.41, 9.94, 4.93], [8.38, 1.81, 4.77], [8.25, 5.91, 3.79], [8.87, 9.63, 4.28], [3.81, 1.95, 5.31], [3.75, 8.26, 9.26], [4.9, 0.28, 8.8], [2.2, 3.23, 0.93], [10.1, 0.07, 2.01], [6.56, 0.51, 3.06], [0.7, 4.13, 9.24], [6.09, 2.61, 8.19], [6.67, 8.04, 4.64], [2.91, 5.8, 10.27], [7.99, 8.38, 1.83], [6.35, 5.55, 7.33], [1.7, 1.99, 3.47]], "O": [[2.66, 2.51, 8.54], [9.61, 3.0, 2.7], [8.1, 4.59, 8.78], [5.79, 10.37, 0.78], [8.27, 4.84, 1.04], [0.62, 5.36, 1.39], [8.05, 0.92, 7.68], [1.48, 3.75, 6.21], [1.49, 6.76, 8.17], [6.14, 3.68, 5.38], [4.1, 4.24, 7.12], [2.41, 4.56, 3.86], [4.38, 5.44, 2.45], [0.23, 7.46, 5.72], [0.18, 1.23, 6.94], [4.58, 2.15, 1.95], [1.6, 8.15, 0.24], [3.28, 10.14, 2.24], [4.35, 9.39, 4.64], [2.1, 0.69, 0.26], [10.3, 1.43, 9.69], [6.66, 7.5, 9.63], [6.59, 3.78, 2.75], [5.81, 4.52, 0.13], [6.49, 0.14, 5.64], [9.5, 7.19, 10.39], [0.02, 7.9, 2.92]], "Si": [[7.59, 0.35, 4.41], [7.01, 3.88, 1.15], [3.45, 5.82, 3.76], [4.25, 9.32, 8.0], [5.73, 9.04, 5.53], [1.61, 4.68, 0.17], [8.14, 5.34, 7.27], [2.41, 7.26, 9.46], [6.02, 1.32, 1.69], [5.22, 4.91, 6.15], [9.26, 9.13, 2.7]], "Zr": [[0.33, 9.75, 0.03], [6.23, 6.53, 3.45], [8.36, 3.94, 4.0], [4.14, 1.89, 7.49], [6.76, 0.85, 9.31], [7.49, 2.45, 6.54], [0.01, 0.98, 4.04]]}}, "density": {"method": "The volume that VASP's r²SCAN+rVV10 gave after the learned potential's quench.", "known_error": "It was 4% from the measured density (root mean square) in 45 oxide glasses and dense films.", "g_per_cm3": 3.54}, "thermal_conductivity": {"method": "Calculated by the harmonic theory of Allen and Feldman, in r²SCAN+rVV10 without spin, by our plane-wave PAW DFT code. That relaxed the cell's atoms again at its volume, to 0.003 eV/Å, and found its force constants by perturbation theory, at 500 eV and Γ. They were interpolated to 4×4×4 wavevectors, with the long-ranged forces of the Born charges. A mode's diffusivity sums its couplings to the others by the heat flux, and we gave that sum's delta function a Gaussian's standard deviation of 1.5 meV, which is four spacings of the lower half of the modes. The modes have Bose–Einstein statistics, and the structure is frozen at every temperature. Anharmonicity, the long free paths of sound waves, any electrons' heat and a film's interfaces are left out.", "known_error": "It usually reads low, and it failed its check on films. For about 55 bulk oxide glasses at room temperature, it gave a median 0.8 of the measured value, and 0.65 to 1.1 for eight in ten. About a quarter of those were measured as diffusivities, which we multiplied by our own heat capacities. For 19 oxide and nitride films the median was 0.8 too, but that range was 0.5 to 1.6, and it predicted the changes between one laboratory's films no better than assuming none. In–Zn and In–Ga–Zn oxides read 0.45 to 0.75, and no oxide of Hf or Zr could be checked. Other temperatures are nearly unchecked, and the cold values can be much lower still, as Si₃N₄'s was at 100 K.", "at_300_k_w_per_m_k": 1.16, "along_x_y_and_z_at_300_k_w_per_m_k": [1.17, 1.12, 1.18], "by_temperature_w_per_m_k": {"100 K": 0.486, "150 K": 0.741, "200 K": 0.927, "250 K": 1.06, "300 K": 1.16, "400 K": 1.28, "500 K": 1.35, "600 K": 1.4}}, "dielectric_response": {"method": "Perturbation theory in r²SCAN+rVV10 by our DFT code, on a shifted 2×2×2 mesh, with the ions' part from the harmonic modes at Γ. One soft mode can dominate that part in a cell.", "known_error": "These weren't themselves checked against measurements. In 356 oxide cells both constants were a median 2% above those of a method in VASP, whose static constant erred by about 25% against measured oxides. That one was 1.6 to 1.8 times too high for five of nine films with much La or Zr, and only 0.4 to 0.6 of the four highest measured constants, those of Nb₂O₅, SrTa₂O₆, LaLuO₃ and a bismuth borate.", "electronic_dielectric_constant": 4.01, "static_dielectric_constant": 14.0, "mean_born_charges_e": {"Al": 2.68, "Mg": 2.12, "N": -2.54, "O": -2.1, "Si": 3.09, "Zr": 4.44}}, "run_times": ["r²SCAN+rVV10 relaxation, perturbation theory with a field and Allen–Feldman sums in our DFT code (97 atoms): 381 s on 16 vCPUs (AMD EPYC)."]}